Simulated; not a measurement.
{"formula": "Ba3Pt2Ag3", "space_group": "Cmcm", "property": "orbital make-up of the electronic states", "method": {"name": "r²SCAN, with Löwdin's projections of the states", "program": "our DFT code", "known_error": "In our tests on 61 crystals, our DFT code and VASP agreed within 0.05 eV on a centre and 1 point on a share nine times in ten, but another choice of orbitals often changes a share by 10 to 60% of itself, and typically moves a centre by 0.1 eV, or by 0.3 for an early metal's d and 0.7 for a metal's p."}, "notes": ["Our DFT code projects the states on free atoms' orbitals, made orthogonal by Löwdin's method, and our own script averages over energy, so counts and shares are approximate.", "A shell's centre is the mean energy of the middle 80% of its filled states, over all its element's atoms, and its marks are the means around their 10% and 90% points. Its count includes its share of the bonds, so a formally empty shell has one too.", "Energies are from the Fermi level, and states are counted down to −12 eV, or −17 for Ba 5p. A shell may have gaps between its marks, so its centre is a mean and needn't be a level. Weight in a distant band can pull a mark far out, and the centre too.", "Densities of states are of both spins, and are converged to about 5%, except beside narrow peaks and in dips. Those at the Fermi level are averaged over about 0.1 eV, so beside a steep edge they take in its tail.", "The empty d shell of Ba is projected on for the shares, and not for the counts.", "The d shell of Ba is wide enough to take in part of the neighbours' states, so its weight at the Fermi level can be too high.", "These states are calculated without spin–orbit coupling, which would split Ba 5p and Pt 5d."], "caution": "Some of these results are doubtful; see the notes after them.", "structure": {"cell": {"a": 4.628, "b": 11.869, "c": 17.187}, "sites": [["Ba", "4c", 0, 0.0927, 0.25], ["Ba", "8f", 0, 0.3642, 0.0865], ["Pt", "8f", 0, 0.3372, 0.6181], ["Ag", "4c", 0, 0.7995, 0.25], ["Ag", "8f", 0, 0.0807, 0.056]], "relaxed_in": "r²SCAN", "starting_structure": "a calculated one from the Alexandria database"}, "values": {"filled_shells": {"Ba 5p": {"electrons_per_atom": 6.0, "centre_eV": -13.82, "lower_mark_eV": -14.0, "upper_mark_eV": -13.7}, "Pt 5d": {"electrons_per_atom": 9.5, "centre_eV": -2.26, "lower_mark_eV": -3.8, "upper_mark_eV": -1.6}, "Ag 4d": {"electrons_per_atom": 9.9, "centre_eV": -4.82, "lower_mark_eV": -5.4, "upper_mark_eV": -3.8}}, "states_at_the_fermi_level_per_eV_per_atom": 0.27, "mean_states_per_eV_per_atom_in_ranges_from_the_fermi_level": {"−1.5 to 0 eV": 0.37, "−0.3 to 0 eV": 0.25, "0 to 0.3 eV": 0.31, "0 to 1.5 eV": 0.55}, "shares_at_the_fermi_level_percent": {"Ba 5d": 42, "Pt 5d": 11, "Ag 4d": 4, "the rest": 43}, "states_at_the_fermi_level_per_eV_per_atom_of_its_element": {"Ba 5d": 0.31, "Pt 5d": 0.12, "Ag 4d": 0.028}}, "ground_state": {"method": "r²SCAN", "program": "our DFT code", "energy_above_hull_meV_per_atom": 52, "magnetic_order": "none"}, "notes_on_the_results": {"notes": ["Within 1.5 eV of the Fermi level the density of states, per eV and atom and averaged over about 0.1 eV, is highest (0.81) at the upper end of that range. Within 1.5 eV of the Fermi level it is lowest (0.24) at −0.15 eV.", "The rest of the states lies in shells that aren't named, such as most elements' outer s, or in no orbital, as between the atoms. At the Fermi level it is so large that the named shells are a poor description. Most metals' empty p shells aren't projected on, so their neighbours' counts and shares take in part of that weight."]}, "run_times": {"this_property": ["Our DFT code, r²SCAN single point with density of states, 2 runs (16 atoms, 192 k-points, 900-point k-mesh for the density of states): 2.7 to 4.6 min each on 16 vCPUs (Intel Xeon).", "Of these, the runs added for the analysis of the shells (methods run: r²SCAN) used 43 vCPU-minutes.", "Of these, the runs added for the analysis of the Fermi level (methods run: r²SCAN) used 73 vCPU-minutes.", "A calculation may also rest on runs that weren't added for it."]}}